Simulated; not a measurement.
{"formula": "BaCuScS3", "space_group": "Cmcm", "property": "band gap", "method": {"name": "HSE06, without phonons or spin–orbit coupling, but for the values that name the coupling", "program": "dft", "known_error": "In our tests on 80 compounds of Cu or Ag, HSE06 missed the measured gap by 0.35 eV on average, and was usually too narrow."}, "notes": ["Coordinates of k are in the reciprocal axes of the conventional cell."], "structure": {"cell": {"a": 3.894, "b": 13.443, "c": 9.805}, "sites": [["Ba", "4c", 0, 0.256, 0.25], ["Cu", "4c", 0, 0.5329, 0.25], ["Sc", "4a", 0, 0, 0], ["S", "4c", 0, 0.9375, 0.25], ["S", "8f", 0, 0.3732, 0.5544]], "relaxed_in": "r²SCAN", "starting_structure": "a calculated one from the Materials Project"}, "values": {"band_gap_eV": 1.77, "gap_type": "indirect", "valence_top_at": "Γ", "conduction_bottom_at": "zone-boundary point k = (0, 1, 0)", "least_direct_gap_eV": 2.0, "least_direct_gap_at": "zone-boundary point k = (0, 1, 0)", "band_gap_with_spin_orbit_eV": 1.77}, "measured": ["The measured optical gap is 2.06 eV, at an unstated temperature, by diffuse reflectance, on a powder, taken here to be of the form with space group Cmcm (Azarapin et al., European Journal of Inorganic Chemistry, 2021).", "A measured optical gap includes the effect of vibrations, which usually narrow it, by as much as 1 eV in the widest gaps. The exciton's binding lowers it too, and only some calculations include that. It can lie above a calculated one where the gap is indirect or forbidden, or where it is read from a Tauc plot, which depends on the kind of transition that is assumed.", "Measured: band gap 2.06 eV (powder, diffuse reflection spectroscopy)."], "ground_state": {"method": "r²SCAN", "program": "dft", "energy_above_hull_meV_per_atom": 0, "band_gap_eV": 1.06, "magnetic_order": "none"}, "notes_on_the_results": {"notes": ["Spin–orbit coupling doesn't change the gap in r²SCAN on this structure, and so is taken not to change HSE06's."]}, "run_times": {"this_property": ["HSE06 single point with band energies (12 atoms, 81 k-points, bands at 1 k-point): 2.3 min on 16 vCPUs (AMD EPYC).", "r²SCAN+SOC single point with band energies (12 atoms, 48 k-points, with a search for the band edges): 66 s on 16 vCPUs (AMD EPYC).", "Together these used 54 vCPU-minutes.", "Of these, the runs added for a study of the band edges with spin–orbit coupling used 18 vCPU-minutes."]}}